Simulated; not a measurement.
{"fragment": "Mo((CH3)3CNH)((CH3)3CN)(NH)", "formula": "MoC8H20N3", "face": "β-Mo₂N(001)", "about": "Part of a network of reactions for the thermal atomic layer deposition of Mo2N on itself. The slab was cut from the crystal at rev-vdW-DF2's lattice (a = 4.244, c = 7.987 Å), and is 10.3 Å thick, with its lowest 67% of atoms held and Mo and N outermost. In rev-vdW-DF2 it had the lowest surface energy of 12 endings with the film's own formula, of 8 low-index faces that aren't polar, each in its smallest cell. In rev-vdW-DF2's tests of this slab with Cl, CO and an adatom, a finer k-mesh than the energies' moved an energy of adsorption by up to 0.03 eV (1.3%), a wider cell (where the site was the same) by 0.01 eV (0.4%), and more held layers by 0.01 eV (0.6%), where the percentages are of those energies' mean size. In rev-vdW-DF2 3.5% of the bulk crystal's phonon modes are imaginary, down to 125i cm⁻¹, so it may distort, though this slab didn't. By that functional's static energies this ending would take up more N wherever the film is stable, so a lone fragment here binds to a face that would probably be partly covered. Vibrations are taken on a rigid slab, so by the reduced mass the stretch of a bond to one of its N, other than H's, can be a quarter or more too low. The film is taken to be this form of the crystal, though it may grow in another, or be amorphous.", "method": "Plane-wave PAW DFT. rev-vdW-DF2 made the structures and vibrations, from starts that learned potentials proposed, and r²SCAN+rVV10, optB88-vdW and RPBE are single points on those structures. optB88-vdW is close kin to rev-vdW-DF2, so their agreement shows little, and RPBE has no dispersion, so it binds large fragments too weakly. A star marks what is adsorbed. Each fragment is alone in its cell on a clean face, where a film that grows is crowded and rough. Energies are electronic, with no zero-point energy unless they say so. The slab is Mo108N54, with its lowest 108 atoms held, in a cell of 1.62 nm² by 30 Å, with a dipole correction. Its k-mesh is 2×2 shifted for structures and 2×2 shifted for energies, which are extrapolated from a Gaussian smearing of 0.2 eV. Each energy had a search for lower electronic states. rev-vdW-DF2's also tested for a magnet, and the other methods have spin only where it found one. Free molecules and solids were relaxed in rev-vdW-DF2 too, in cells and meshes of their own, and each method has one cutoff for them and the slab. Atoms count as bonded within 1.22 times the sum of their covalent radii plus 0.1 Å, and hollows of different stacking aren't told apart. Wavenumbers are with the slab held still, so by the reduced mass the stretch of a bond to one of its atoms is too low, by up to about half where that atom is much the lighter.", "search": "The learned potential PET-MAD relaxed 112 starts, which were made by docking it at random sites. It then tried 96 changes to the lowest. Another learned potential relaxed 144 more starts. DFT relaxed 4 of the proposed structures.", "known_errors": ["Against 9 binding energies of H, O and small molecules on Ru, Rh and Ir, derived from measurements, the mean absolute error was 0.33 eV (29% of the mean size) in rev-vdW-DF2, 0.49 (43%) in r²SCAN+rVV10, 0.33 (29%) in optB88-vdW and 0.29 (25%) in RPBE. In rev-vdW-DF2, all of them were too strong. RPBE's error is mostly that of NH₃ and two alkanes, which it binds too weakly or not at all. In rev-vdW-DF2, 7 differences between them of over 0.2 eV (0.61 on average) were 25% off, and 100% had the right sign. So rev-vdW-DF2 missed our pass mark (0.2 eV and 25%, with differences under 50% off and 85% right in sign). Trends between faces are barely tested. No measured case had a halogen, a precursor or a large ligand, or was on Mo or a compound.", "In all 26 whole reactions that were checked against tabulated enthalpies (of metal halides, carbonyls and RuO₄), all four methods put the way from the gaseous precursor to the film too far uphill, by a mean 1.6 to 1.9 eV a molecule (47% to 57% of the mean size). Their spread doesn't show this error, and how it's shared among the steps is unknown.", "A random 75 early fragments were searched again, about three times as hard and from another seed. In rev-vdW-DF2 that found a state over 0.1 eV lower (3% of a mean formation energy) in 6 of them, by at most 0.8 eV. The larger ones among them had had about 50 to 65 starts on PET-MAD, where later ones have 112."], "formation_energy_eV": {"reaction": "Mo(solid) + 8 CH4(g) + 3 NH3(g) → Mo((CH3)3CNH)((CH3)3CN)(NH)* + 10.5 H2(g)", "rev-vdW-DF2": 2.59, "r²SCAN+rVV10": 3.08, "optB88-vdW": 2.22, "RPBE": 6.77, "range": "4.55 eV, 124% of their mean size (0.86 eV without RPBE)", "signs": "agree"}, "in_rev-vdW-DF2": {"bonded": "Mo to 4 Mo; N to 1 Mo (×3)", "bonds_to_the_slab_Å": {"Mo1–Mo(s)": [2.73, 2.75, 2.85, 3.1], "N15–Mo(s)": [2.22], "N30–Mo(s)": [2.05], "N31–Mo(s)": [2.04]}, "own_bonds_Å": {"C2–C6": 1.53, "C6–C7": 1.54, "C6–C11": 1.53, "Mo1–N15": 2.13, "C6–N15": 1.5, "C17–C21": 1.54, "C21–C22": 1.54, "C21–C26": 1.54, "Mo1–N30": 1.9, "C21–N30": 1.46, "Mo1–N31": 1.89}, "bader_charge_e": -0.91, "bader_charges_e": {"Mo1": 1.25, "C2": 0.01, "C6": 0.34, "C7": 0.01, "C11": 0.01, "N15": -1.15, "C17": 0.01, "C21": 0.38, "C22": 0.02, "C26": 0.01, "N30": -1.15, "N31": -1.14}, "work_function_eV": {"clean": 4.16, "with_it": 3.35}, "d_band_centre_of_the_bonded_atoms_when_clean_eV": -0.31, "largest_move_of_a_slab_atom_Å": 0.16, "wavenumbers_cm-1": "56 61 64 69 75 84 100 130 173 184 200 209 230 238 249 255 266 278 289 292 321 331 351 365 384 388 445 459 471 501 529 535 567 627 676 739 745 754 774 877 879 891 896 910 921 931 984 993 1003 1009 1015 1152 1160 1167 1187 1191 1202 1293 1303 1325 1333 1335 1351 1359 1403 1407 1413 1416 1418 1423 1427 1435 1441 1443 1447 1451 2762 2792 2882 2886 2917 2919 2960 2963 2964 2974 2982 2986 2995 2999 3002 3003 3013 3026 3300 3331", "poses_and_their_eV_above_it_on_the_structures_mesh": [["Mo to 4 Mo; N to 1 Mo (×3)", 0.0], ["Mo to 4 Mo; N to 1 Mo (×3)", 0.13], ["Mo to 4 Mo; N to 1 Mo (×3); H to 1 Mo", 0.13]], "structure_Å": "Mo1 0.00 0.00 1.76; C2 0.99 4.12 3.29; H3 1.06 4.68 2.33; H4 2.01 3.78 3.56; H5 0.64 4.81 4.07; C6 0.04 2.92 3.13; C7 0.00 2.11 4.44; H8 -0.71 1.28 4.35; H9 1.00 1.71 4.67; H10 -0.32 2.74 5.28; C11 -1.36 3.42 2.80; H12 -2.03 2.59 2.53; H13 -1.31 4.14 1.95; H14 -1.79 3.97 3.65; N15 0.57 2.03 2.04; H16 1.60 2.09 2.09; C17 1.92 -3.62 2.76; H18 2.79 -2.99 2.55; H19 2.14 -4.28 3.61; H20 1.72 -4.29 1.89; C21 0.67 -2.76 3.03; C22 -0.56 -3.67 3.19; H23 -0.71 -4.26 2.27; H24 -0.43 -4.37 4.03; H25 -1.47 -3.07 3.37; C26 0.89 -1.94 4.31; H27 1.05 -2.59 5.18; H28 1.76 -1.28 4.20; H29 0.00 -1.32 4.52; N30 0.43 -1.85 1.91; N31 -1.88 0.08 1.81; H32 -2.51 -0.48 2.41; Mo(s) 2.31 0.04 -0.31; Mo(s) -1.87 0.05 -0.23; Mo(s) 0.26 -1.99 -0.12; Mo(s) 0.28 2.09 -0.16"}, "run_times": ["a search for a fragment's poses with the learned potential PET-MAD (194 atoms): 1,898 s on 16 vCPUs (AMD EPYC).", "relaxations with a learned potential, and not DFT (194 atoms): 49 s on one shared H100.", "rev-vdW-DF2 relaxation of a slab, 5 runs (162 to 194 atoms): 446 to 1,935 s each on 16 vCPUs (AMD EPYC, Intel Xeon).", "rev-vdW-DF2 single point on a slab, with a search for lower electronic states, 3 runs (162 to 194 atoms): 199 to 755 s each on 16 vCPUs (AMD EPYC, Intel Xeon).", "r²SCAN+rVV10 single point on a slab, with a search for lower electronic states, 2 runs (162 to 194 atoms): 323 to 519 s each on 16 vCPUs (AMD EPYC, Intel Xeon).", "optB88-vdW single point on a slab, with a search for lower electronic states, 2 runs (162 to 194 atoms): 121 to 160 s each on 16 vCPUs (AMD EPYC, Intel Xeon).", "RPBE single point on a slab, with a search for lower electronic states, 2 runs (162 to 194 atoms): 96 to 101 s each on 16 vCPUs (AMD EPYC, Intel Xeon).", "rev-vdW-DF2 force constants of an adsorbate by finite differences in the DFT code, 6 runs (194 atoms): 1,719 to 3,640 s each on 16 vCPUs (AMD EPYC, Intel Xeon)."]}